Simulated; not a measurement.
{"formula": "La2Pd4Sn3Ge", "space_group": "P-4m2", "property": "Mössbauer parameters", "of": {"nucleus": "119Sn"}, "method": {"name": "r²SCAN", "program": "dft", "known_error": "In our tests its isomer shifts missed 27 measured ones by 0.12 mm/s on average, and its splittings were typically a quarter off, and too large for tin(II)."}, "notes": ["The parameters are for atoms at rest. Velocities are for the γ ray of 23.87 keV. The splitting has the sign of eQVzz, for the excited level's tabulated quadrupole moment Q of −132 mb (Stone, IAEA, INDC(NDS)-0833, 2021). A site's number counts its element's sites in the structure's order.", "The isomer shift is against CaSnO₃ or SnO₂, from the density at the nucleus by a straight line that is fitted to the measured shifts of 27 sites. How well it ranks similar crystals hasn't been tested.", "Spin–orbit coupling is left out, which can move the gradients at and beside Sn. In our tests it moved some heavy elements' by next to nothing, and Bi's in Bi₂Se₃ by over half."], "values": {"sites": {"Sn1": {"isomer_shift_mm_per_s": 1.81, "quadrupole_splitting_mm_per_s": 1.22, "Vzz_1e21_V_per_m2": -14.8, "asymmetry": 0, "Vzz_axis": "along c"}, "Sn2": {"isomer_shift_mm_per_s": 1.72, "quadrupole_splitting_mm_per_s": -0.13, "Vzz_1e21_V_per_m2": 1.57, "asymmetry": 0.04, "Vzz_axis": "along c (towards a neighbouring Pd)"}}, "mean_isomer_shift_mm_per_s": 1.75}, "structure": {"cell": {"a": 4.584, "c": 10.489}, "sites": [["La", "2g", 0, 0.5, 0.2559], ["Pd", "1a", 0, 0, 0], ["Pd", "1b", 0.5, 0.5, 0], ["Pd", "2g", 0, 0.5, 0.6204], ["Sn", "1c", 0.5, 0.5, 0.5], ["Sn", "2g", 0, 0.5, 0.871], ["Ge", "1d", 0, 0, 0.5]], "relaxed_in": "r²SCAN", "starting_structure": "a calculated one from the Alexandria database"}, "ground_state": {"method": "r²SCAN", "program": "dft", "energy_above_hull_meV_per_atom": 24, "magnetic_order": "none"}, "notes_on_the_results": {"notes": ["At Sn2, a coarser mesh of k-points changes the quadrupole splitting by 0.01 mm/s.", "By Löwdin's projections, Sn1's valence shell holds 1.36 s and 2.76 p electrons, of which the p orbital along the axis of Vzz holds 1.07 electrons, and the two across it 0.85 each on average; Sn2's valence shell holds 1.38 s and 2.91 p electrons, of which the p orbital along the axis of Vzz holds 0.94 electrons, and the two across it 0.99 each on average. These counts move charge from anions to cations, so they compare only between sites with like neighbours, and to about 0.03 electron. In our tests such counts followed large changes of a gradient, but not always those of about 10%. In a few test crystals an s electron was worth about +3.6 mm/s of shift, and a p electron −0.4."]}, "run_times": {"this_property": ["r²SCAN single point with electric field gradients (10 atoms, 1,800 k-points): 23 s on 16 vCPUs (AMD EPYC).", "r²SCAN single point with electric field gradients (10 atoms, 800 k-points): 68 s on 4 vCPUs (AMD EPYC).", "r²SCAN single point (10 atoms, 384 k-points): 45 s on 4 vCPUs (AMD EPYC).", "Together these used 14 vCPU-minutes."]}}